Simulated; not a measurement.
{"formula": "Fe2RhPt", "space_group": "I4/mmm", "property": "magnetocrystalline anisotropy and orbital moments", "method": {"name": "r²SCAN with spin–orbit coupling, in the projected form, by second variation, summed by tetrahedra", "program": "dft", "known_error": "On 20 ferromagnetic metals in our tests, given their measured structures and orders, it had the measured easy direction for 16 and the anisotropy constant within a factor of two for 10, but another order can reverse its sign. r²SCAN has no unique form for spins that can tilt. On 60 random magnets with small cells, in the DFT code but with smearing, older PAW data and coarser k-meshes, the spin–orbit part in its multicollinear form, which we trust less, differed from the projected form's by a median of 21%, and had the other sign for 6. In the projected form, second variation came within 10% of self-consistent runs for 56 of the 58 of those that had both."}, "notes": ["With so heavy an element, second variation can be a third off a self-consistent result.", "The anisotropy is for 0 K, and includes the dipolar energy. We haven't tested the orbital moments against measurements.", "The remaining notes are on the crystal's structure and ground state.", "r²SCAN puts the magnetic metals Cr, Fe and Co too low in energy beside many of their compounds, so one that has been made can seem unstable, most of all where that element is among its competing phases.", "r²SCAN can give a metal moments that are too large, or that the real one lacks, and can choose the wrong order."], "structure": {"cell": {"a": 3.95, "c": 6.937}, "sites": [["Fe", "4d", 0, 0.5, 0.25], ["Rh", "2a", 0, 0, 0], ["Pt", "2b", 0, 0, 0.5]], "relaxed_in": "r²SCAN", "starting_structure": "a calculated one from the Alexandria database"}, "values": {"anisotropy_constant_MJ_per_m3": -5.07, "anisotropy_energy_meV_per_magnetic_atom": -0.86, "easy_plane_at_right_angles_to": "c", "direction_is_clear_of_the_k_point_error": true, "orbital_moments_μB": {"spins along c": {"Fe": 0.064}, "spins along a": {"Fe": 0.058}}}, "ground_state": {"method": "r²SCAN", "program": "dft", "energy_above_hull_meV_per_atom": 13, "magnetic_order": "antiferromagnetic"}, "notes_on_the_results": {"notes": ["In the calculated order, spins are opposed in all of the Fe–Fe pairs at 2.79 Å and in all at 3.47 Å. The real crystal's pattern can be another.", "Spin–orbit coupling is added to the collinear state by second variation. In r²SCAN the spin moments within atomic spheres are Fe ±3.34 μB.", "The spins lie in the plane at right angles to c. Along c they cost 0.86 meV per magnetic atom more, so K = −5.07 MJ/m³, to within about 0.19 from the k-points and how they are summed.", "In meV per magnetic atom, the energy along a less that along c is made of −0.88 from spin–orbit coupling in second variation with smearing, −0.01 from removing the smearing and +0.04 from the dipolar fields between the atoms (without a sample's shape). Half the change in each element's spin–orbit energy is Fe −0.05, Rh −0.37, Pt −0.37. That splits what two elements cause together equally between them, and would add up to the first part if second order were exact.", "Orbital moments are means over a site's atoms, projected on orthogonalised (Löwdin) atomic orbitals, in second variation, and positive where parallel to the atom's spin.", "The dipolar part is summed over the spin density of the run without spin–orbit coupling. It leaves out each atom's field on itself, taking an atom to be all the points that lie nearest to it. With touching spheres as the atoms, it would be +0.03 meV per magnetic atom, in place of +0.04.", "In its projected form, r²SCAN sees the spin density only along the direction that is being tested, so a tilt of the spins away from that direction has no exchange field.", "The finest k-mesh has 23,328 points. The directions' energies are summed on it by tetrahedra, which have no smearing but converge more slowly with the k-mesh. The density, the spin and orbital moments and the elements' shares have a Gaussian smearing of 0.1 eV. The PAW data and the cutoff, of 627 eV, are the defaults of the DFT code."]}, "run_times": {"this_property": ["r²SCAN single point (4 atoms, 864 k-points, spin-polarised): 29 s on 4 vCPUs (Intel Xeon).", "NumPy and SciPy, dipolar sum over the spin density: 2 s on 4 vCPUs (Intel Xeon).", "r²SCAN single point with force-theorem magnetic anisotropy, continued from the converged state, 2 runs (4 atoms, 864 k-points, spin-polarised): 3.6 min (6,912-point k-mesh for the non-self-consistent bands) and 7.9 min (23,328-point k-mesh for the non-self-consistent bands) on 4 vCPUs (Intel Xeon).", "Together these used 48 vCPU-minutes."]}}